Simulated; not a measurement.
{"formula": "HfZr3Co2", "space_group": "Fmm2", "property": "relaxed structure and formation energy", "method": {"name": "r²SCAN", "program": "dft", "known_error": "On magnetic metals in our tests, it missed measured formation enthalpies by 0.08 eV per atom and volumes by 2% on average. Its competing phases and elements may have used any of our builds. Put on one zero, their energies agreed within 0.13 meV per atom in nine of ten, but about one magnetic run in fifty ended in another state."}, "notes": ["A learned potential took the relaxation's first steps, and DFT finished it. No distortion of lower symmetry was looked for, except any that an order of spins or orbitals brings, so the crystal may be unstable against one.", "The values with spin–orbit coupling rest on a further run, with no atom moved and the spins started along c. All the others leave it out.", "The hull is built from a list of measured and predicted phases of these elements, in the same method. Most of those were relaxed by a learned potential and then loosely by DFT, which in a few left the potential's cell as it was.", "In our tests the cohesive energies of 22 transition metals missed by 0.4 eV per atom on average, and a compound carries its elements' errors in proportion.", "The states at the Fermi level are averaged over about 0.1 eV.", "A label such as Zr1 counts that element's sites, in the structure's order.", "The formation energy is relative to hcp Hf, ω-Zr (lower in r²SCAN than its usual form) and ferromagnetic fcc Co (lower in r²SCAN than its usual form).", "Our list of phases has no other structure of this formula, so none was compared.", "r²SCAN puts the magnetic metals Cr, Fe and Co too low in energy beside many of their compounds, so one that has been made can seem unstable, most of all where that element is among its competing phases. In our tests, the formation energies of CoSb, Co₂P, Zr₂Co, HfCo₂, FeGe, FeSi and Cr₃Si lay about 0.1 to 0.2 eV per atom above measured ones, but those of Pt's alloys with Cr or Fe (CrPt₃, FePt, FePt₃ and Fe₃Pt) lay about as far below.", "r²SCAN can give a metal moments that are too large, or that the real one lacks, and can choose the wrong order."], "structure": {"cell": {"a": 5.582, "b": 8.859, "c": 8.953}, "sites": [["Hf", "4a", 0, 0, 0], ["Zr", "4a", 0, 0, 0.3515], ["Zr", "8c", 0, 0.1751, 0.676], ["Co", "8b", 0.25, 0.25, 0.4272]], "relaxed_in": "r²SCAN", "before_relaxation": {"source": "a calculated one from the Open Quantum Materials Database", "space_group": "Fmm2", "cell": {"a": 5.471, "b": 8.859, "c": 8.957}, "sites": [["Hf", "4a", 0, 0, 0], ["Zr", "4a", 0, 0, 0.3454], ["Zr", "8c", 0, 0.1716, 0.6738], ["Co", "8b", 0.25, 0.25, 0.4255]]}}, "values": {"formation_energy_eV_per_atom": -0.176, "energy_above_hull_meV_per_atom": 68, "cohesive_energy_eV_per_atom": 5.66, "band_gap_eV": 0.0, "states_at_fermi_level_per_eV_per_atom": 0.79, "unenhanced_sommerfeld_coefficient_mJ_per_K2_per_mol_of_atoms": 1.85, "density_g_per_cm3": 8.55, "volume_Å3_per_atom": 18.45, "magnetic_order": "antiferromagnetic", "kind_of_order_is_decided_in_this_method": true, "net_moment_μB_per_formula_unit": 0.0, "formation_energy_with_spin_orbit_eV_per_atom": -0.18, "band_gap_with_spin_orbit_eV": 0.0, "states_at_fermi_level_with_spin_orbit_per_eV_per_atom": 0.79, "dimensions_of_bonding": 3, "is_polar": true, "nearest_neighbours_Å": {"Hf–Co": 2.7, "Zr–Co": 2.7}, "neighbours": {"Hf": "4 Co at 2.70 Å and 11 Zr at 3.09 to 3.56 Å", "Zr1": "4 Co at 2.70 Å, 3 Hf (2 at 3.09 and 1 at 3.15 Å) and 8 Zr (2 at 3.28, 2 at 3.29 and 4 at 3.56 Å)", "Zr2": "4 Co (2 at 2.71 and 2 at 2.73 Å), 7 Zr at 3.09 to 3.56 Å and 4 Hf (1 at 3.28, 1 at 3.29 and 2 at 3.56 Å)", "Co": "2 Hf at 2.70 Å, 6 Zr (2 at 2.70, 2 at 2.71 and 2 at 2.73 Å) and 2 Co at 2.79 Å"}, "lowest_mixture_of_other_formulas": [{"formula": "HfCo", "space_group": "Pm-3m", "share_of_atoms": 0.333, "formation_energy_eV_per_atom": -0.412, "structure_is_from": "the Materials Project"}, {"formula": "ZrCo", "space_group": "Pm-3m", "share_of_atoms": 0.333, "formation_energy_eV_per_atom": -0.318, "structure_is_from": "the Materials Project"}, {"formula": "Zr", "share_of_atoms": 0.333}], "energy_above_that_mixture_meV_per_atom": 68}, "notes_on_the_results": {"notes": ["The relaxed crystal is itself among the listed phases, one from OQMD."]}, "run_times": {"relaxation_and_ground_state": ["The learned potential PET-OMat, first guess at the structure, which DFT may not use (6 atoms): 8 s on 4 vCPUs (AMD EPYC).", "r²SCAN single point, 4 runs (6 atoms): from 13 s (105 k-points, spin-polarised) to 85 s (768 k-points, spin-polarised) on 4 vCPUs (AMD EPYC), summing to 2.5 min.", "r²SCAN single point, 8 runs (spin-polarised): from 17 s (6 atoms, 8×8×8 k-mesh, light settings) to 81 s (24 atoms, 128 k-points, light settings) on 16 vCPUs (AMD EPYC), summing to 4.4 min.", "r²SCAN relaxation, 2 runs (spin-polarised, 5 steps): 19 s (6 atoms, 7×7×7 k-mesh) and 36 s (12 atoms, 180 k-points) on 16 vCPUs (AMD EPYC).", "r²SCAN single point (12 atoms, 256 k-points, spin-polarised, light settings): 2.7 min on 16 vCPUs (AMD EPYC).", "r²SCAN single point with band energies (12 atoms, 384 k-points, bands at 193 k-points, spin-polarised): 64 s on 16 vCPUs (AMD EPYC).", "r²SCAN single point with density of states (12 atoms, 108 k-points, 864-point k-mesh for the density of states, spin-polarised): 36 s on 16 vCPUs (AMD EPYC).", "r²SCAN+SOC single point with density of states (12 atoms, 108 k-points, 864-point k-mesh for the density of states): 74 s on 16 vCPUs (AMD EPYC).", "Together these used 3.1 vCPU-hours."]}}